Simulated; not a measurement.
{"formula": "V5Ge3", "space_group": "I4/mcm", "property": "the formation energy and the cohesive energy", "method": {"name": "the RPA on formation and cohesion, starting from the crystal as relaxed in r²SCAN", "program": "VASP 6.6.1", "as_run": ["VASP calculated the energy by the RPA, with exact exchange, on r²SCAN's orbitals, for the structure that r²SCAN relaxed, and moved no atom."], "by_quantity": ["formation energy: RPA"], "in_general": "Exact exchange plus correlation in the random-phase approximation (RPA), on r²SCAN's orbitals, for the relaxed crystal, its elements and most free atoms, without vibrations. It takes metals and magnets. In our tests it missed 41 measured formation enthalpies by 0.05 eV per atom on average, and r²SCAN by 0.07. Twelve light insulators' cohesive energies were 0.1 to 0.4 eV per atom below the measurements in Goldzak et al. (2022). VASP gives the exchange and correlation energies. In a second check, our DFT code repeats them for the crystal and most elements, but no free atom. Our own scripts combine and extrapolate runs with several cutoffs, k-meshes, boxes and frozen cores.", "caveats": ["In our two tests on magnetic alloys the RPA was no surer than r²SCAN: both came within 0.02 eV per atom of CoPt's measured formation enthalpy, and bound FePt about 0.1 too strongly.", "The error is judged from the changes with the k-mesh and from tests against a second program. It leaves out the RPA's own error.", "The RPA's orbitals, r²SCAN's and not PBEsol's, were chosen here partly because they matched measured energies and volumes slightly better, in tests that may have included this crystal."]}, "notes": ["VASP calculated the energy by the RPA, with exact exchange, on r²SCAN's orbitals, for the structure that r²SCAN relaxed, and moved no atom.", "In our two tests on magnetic alloys the RPA was no surer than r²SCAN: both came within 0.02 eV per atom of CoPt's measured formation enthalpy, and bound FePt about 0.1 too strongly.", "The exact exchange has a correction for the frozen outer core of Ge, from separate runs with and without those shells in the valence.", "The error is judged from the changes with the k-mesh and from tests against a second program. It leaves out the RPA's own error. The calculations went as far as 24 k-points for V₅Ge₃, with reduced cutoffs on the finest mesh."], "structure": {"cell": {"a": 9.584, "c": 4.824}, "sites": [["V", "4b", 0, 0.5, 0.25], ["V", "16k", 0.0763, 0.228, 0], ["Ge", "4a", 0, 0, 0.25], ["Ge", "8h", 0.165, 0.665, 0]], "relaxed_in": "r²SCAN", "starting_structure": "a calculated one from the Materials Project"}, "values": {"formation_energy_by_the_RPA_in_eV_per_atom": -0.39, "cohesive_energy_by_the_RPA_in_eV_per_atom": null}, "notes_on_the_results": {"notes": ["Formation energy by the RPA: −0.39 ± 0.04 eV per atom, from bcc V (space group Im-3m) and Ge (space group Fd-3m), whose energies were found beforehand. Solid V and Ge are as r²SCAN+rVV10 relaxed them.", "r²SCAN itself gives a formation energy of −0.422 eV per atom.", "There is no cohesive energy by the RPA, since this set-up has no energy for a free atom of V. r²SCAN itself gives a cohesive energy of 4.80 eV per atom.", "V₅Ge₃ was run with spin, in the magnetic order that it was relaxed in, and r²SCAN's orbitals give it up to 1.0 μB on an atom."], "on_the_method": {"uncertainty_of_the_calculation": {"formation energy": "0.04 eV per atom"}}}, "run_times": {"this_calculation": ["Choice of k-meshes, 2 runs: 1 s each on 4 vCPUs (Intel Xeon).", "VASP, r²SCAN ground state, 2 runs (16 atoms, spin-polarised): 92 s (2×2×2 k-mesh) and 62 min (648 k-points) on 16 vCPUs.", "VASP, RPA@r²SCAN total energy with its ground state (16 atoms, 2×2×2 k-mesh, 460 eV cutoff, all bands, 307 eV response cutoff, spin-polarised): 6.6 h on 32 vCPUs (AMD EPYC).", "VASP, EXX@r²SCAN energy with its ground state, 2 runs (16 atoms, 4 k-points, spin-polarised): 8.9 to 11 min each on 16 vCPUs (AMD EPYC).", "VASP, RPA@r²SCAN total energy at reduced cutoffs with its ground state, 3 runs (16 atoms, 380 eV cutoff, bands to 220 eV, 150 eV response cutoff, spin-polarised): from 29 min (2×2×2 k-mesh) to 2.3 h (24 k-points) on 32 vCPUs, summing to 3.9 h.", "Together these used 358 vCPU-hours."]}}